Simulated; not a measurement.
{"formula": "Ba2Zn2As2O", "space_group": "P6_3/mmc", "property": "vacancy", "of": {"defect": "Zn vacancy", "charge": 0}, "method": {"name": "r²SCAN supercell, relaxed in a fixed cell", "program": "dft", "known_error": "In 25 pure metals the vacancy's energy was 0.3 eV from the measured one on average and up to 1.1 eV off, and five vacancies other than O's in compounds with a gap were 0.2 to 1.1 eV too low; no alloy or metallic compound was checked, and of magnetic compounds only two oxides, whose O vacancies were 0.3 and 0.9 eV too high."}, "notes": ["It is in a supercell of 98 atoms that repeats every 11.6 Å.", "In the compound the chemical potential of Zn is at most its element's, and wherever it is lower, the vacancy costs less by as much.", "Only the neutral defect was calculated, though in a crystal with a gap a charged one may cost less.", "The remaining notes are on the crystal's structure and ground state.", "The gap of an oxide of Zn, Cd, In or tetravalent Sn in r²SCAN is often half the real one."], "caution": "Some of these results are doubtful; see the notes after them.", "values": {"formation_energy_with_its_atom_put_in_its_element_eV": 2.08, "the_same_with_no_atom_moved_eV": 2.9, "element_as": "hcp Zn (space group P6_3/mmc)", "change_of_net_moment_muB": 0.0}, "structure": {"cell": {"a": 4.395, "c": 19.473}, "sites": [["Ba", "2a", 0, 0, 0], ["Ba", "2b", 0, 0, 0.25], ["Zn", "4f", "1/3", "2/3", 0.1437], ["As", "4f", "1/3", "2/3", 0.6113], ["O", "2c", "1/3", "2/3", 0.25]], "relaxed_in": "r²SCAN", "starting_structure": "a calculated one from the Open Quantum Materials Database"}, "ground_state": {"method": "r²SCAN", "program": "dft", "energy_above_hull_meV_per_atom": 0, "magnetic_order": "none"}, "notes_on_the_results": {"notes": ["Relaxing moves the nearest atom, O, by 0.34 Å outwards.", "The crystal's gap in r²SCAN is 0.86 eV, and the vacancy leaves 2.0 holes in the valence band or near it. Electrons or holes crowd the band of so small a cell, and an estimate of that, 0.16 eV, has been taken off the energy. Even so, the vacancy's energy can lie 0.5 eV from a lone one's.", "Many real oxides, nitrides and halides trap a hole on one or two anions beside a cation's vacancy, and a functional without exact exchange tends to spread it. So such a vacancy's empty levels may lie much deeper in the gap, and nothing here shows that it is a shallow acceptor.", "A learned potential (PET-OMat) gave DFT its first guess, and found no other low minimum by pushing the atoms around this vacancy. From the undistorted crystal, DFT reached the same energy. Two further starting structures for DFT had a new bond between two of the vacancy's anions. Those gave no clearly lower form. Also relaxed: the same site from a starting structure with bonded anions, 0.25 eV higher (its largest move is O's 2.06 Å and its shortest new contact is As–O at 1.79 Å)."]}, "run_times": {"this_property": ["The learned potential PET-OMat, relaxations of a supercell with a vacancy (97 atoms, 1 defect position): 57 s on 16 vCPUs (Intel Xeon).", "r²SCAN relaxation in a fixed cell, 5 runs (2×2×2 k-mesh): from 38 s (97 atoms, 6 steps) to 5.1 min (97 atoms, 11 steps) on 16 vCPUs, summing to 12 min.", "r²SCAN single point, 10 runs (97 atoms): from 40 s (2×2×2 k-mesh) to 2.9 min (2×2×2 k-mesh, spin-polarised) on 16 vCPUs, summing to 15 min.", "r²SCAN single point, 2 runs (14 atoms): 7 s (56 k-points) and 16 s (224 k-points) on 4 vCPUs (Intel Xeon).", "Together these used 7.5 vCPU-hours.", "Its runs, timed or not, include those on the perfect crystal, but not any shared ones behind its element's energy."]}}